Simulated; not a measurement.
{"formula": "Ca3SiO4Br2", "space_group": "P-1", "property": "effective masses", "method": {"name": "r²SCAN without spin–orbit coupling or phonons, as the bare bands' conductivity masses, averaged over each edge's carriers at 300 K", "program": "The DFT code and BoltzTraP2 26.3.1", "known_error": "We have no test on bands as narrow as its holes', whose masses depend strongly on the functional, and whose real carriers often hop as small polarons, while in our tests the electrons' masses of 12 semiconductors were 8% off HSE06's."}, "notes": ["A carrier's mass is the harmonic mean over directions.", "The distance to the next band is the least at one k-point, among the states within 0.1 eV of the edge.", "The remaining notes are on the crystal's structure and ground state.", "The gap in r²SCAN is typically 20 to 30% too narrow, by our tests."], "structure": {"cell": {"a": 5.962, "b": 7.598, "c": 8.407, "alpha": 103.02, "beta": 104.9, "gamma": 90.15}, "sites": [["Ca", "2i", 0.1231, 0.26, 0.0298], ["Ca", "2i", 0.3172, 0.9232, 0.7003], ["Ca", "2i", 0.321, 0.4252, 0.6988], ["Si", "2i", 0.3782, 0.746, 0.9876], ["O", "2i", 0.2145, 0.9142, 0.9665], ["O", "2i", 0.2169, 0.566, 0.9684], ["O", "2i", 0.3991, 0.2108, 0.8447], ["O", "2i", 0.4902, 0.7053, 0.8231], ["Br", "2i", 0.2055, 0.6011, 0.3963], ["Br", "2i", 0.2116, 0.0971, 0.3994]], "relaxed_in": "r²SCAN", "starting_structure": "a calculated one from the Materials Cloud three-dimensional crystals database, as copied in the data set Massive Atomic Diversity"}, "values": {"electron_mass_mₑ": 0.42, "electron_masses_by_direction_mₑ": {"at 6° from a": 0.37, "at 6° from the normal to the ab plane": 0.43, "along b": 0.47}, "electron_density_of_states_mass_mₑ": 0.41, "effective_density_of_conduction_states_at_300_K_per_cm3": 6.6e+18, "conduction_bottom_at": "Γ", "distance_to_the_next_conduction_band_eV": 0.48, "hole_mass_mₑ": 3.3, "hole_masses_by_direction_mₑ": {"along b": 1.2, "at 3° from the normal to the bc plane": 26, "at 12° from the normal to the ab plane": 48}, "hole_density_of_states_mass_mₑ": 6.6, "effective_density_of_valence_states_at_300_K_per_cm3": 4.2e+20, "valence_top_at": "Γ", "distance_to_the_next_valence_band_eV": 0.01}, "ground_state": {"method": "r²SCAN", "program": "dft", "energy_above_hull_meV_per_atom": 17, "magnetic_order": "none"}, "notes_on_the_results": {"notes": ["The remaining notes are on the crystal's structure and ground state.", "The crystal lies 17 meV per atom above another structure of this formula, one built by analogy with a form of Ca₃SiO₄Cl₂, in space group P2_1/c."]}, "run_times": {"this_property": ["r²SCAN single point with band energies, 5 runs (20 atoms, 36 k-points): from 19 s (bands at 291 k-points) to 26 s (bands at 320 k-points) on 16 vCPUs (AMD EPYC), summing to 1.9 min.", "BoltzTraP2, band interpolation and Boltzmann transport (20 atoms, 7 bands, 618 irreducible k-points): 10 s on 4 vCPUs (Intel Xeon).", "Together these used 32 vCPU-minutes."]}}